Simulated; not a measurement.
{"pair": "Ni–Xe", "atomic_numbers": [28, 54], "series": ["Short-range repulsion between Ni and another atom", "Short-range repulsion between Xe and another atom"], "about": "The energy of two neutral atoms as they're pushed together, over that of the separate atoms in the same method. It sets how an ion scatters and slows in plasma etching, sputtering and implantation. Each value is that of the lowest electronic state found with the nuclei at rest. A real collision can be too fast to stay in that state, and can eject electrons, and in a solid the neighbours change the last few eV.", "method": "All-electron calculations in PySCF, spin-unrestricted, with scalar relativity (spin-free X2C), Gaussian nuclei, density fitting and no spin–orbit coupling. The basis is Dyall's uncontracted all-electron triple-zeta one, to which we added even-tempered diffuse functions, and d and f functions in its gaps. It has no counterpoise correction. Of the functionals, r²SCAN is the main one, and only ωB97M-V has a term for dispersion.", "search": "At each distance r²SCAN searched the spins and the numbers of filled σ, π, δ and φ orbitals, in the like double-zeta basis, with real orbitals and the symmetry C2v. It moved one electron at a time, tried the neighbouring distances' configurations and orbitals, and tried opposite spins on the two atoms. The other methods ranked up to twelve of its configurations within 2 eV of its lowest, in that basis. Its own lowest few and each of theirs were then run in the triple-zeta basis, where each method gives its lowest. They all start from r²SCAN's orbitals, so they can miss a state that it puts higher or lacks, as where Hartree–Fock would part the two spins further, or slide into another of the same symmetry. No solution's stability was tested, so one may be a saddle point, and too high. For each free atom, up to eight within 2 eV were run in every method. A d-block atom was also run from every high-spin filling of its s and d orbitals, and of their hybrids. Under about 100 eV, Hartree–Fock then made a like search of its own for the pair, and gives the lower of its two results. MP2 and CCSD(T) weren't run on that search's states.", "correlated_methods": "CCSD(T) is unrestricted MP2 in the triple-zeta basis, plus the difference between CCSD(T) and MP2 in the double-zeta one, without its highest empty orbitals. For the pair it's the lowest over the configurations that are lowest in r²SCAN, ωB97M-V or MP2. A run with an amplitude over 0.6 has broken down, and isn't counted, for the pair or for an atom. CCSD(T) also needs the same Hartree–Fock determinant in both bases. So under 100 eV it isn't given where a jump in the difference between their MP2 correlation energies suggests otherwise, as at about 0.2% of points. MP2 and CCSD(T) correlate the outer 34 of the 82 electrons, and are given only at distances where a gap still lies between those and the rest. In MP2 tests of four heavy pairs that freeze shallow shells, that raised the repulsion by up to 4% at 20 to 110 eV, and by up to 16% at a few eV.", "formulas": "ZBL, Kr–C and Molière aren't calculations of this pair. They're the general screened Coulomb formulas that simulators of sputtering and implantation use, with the last two on Firsov's screening length, as in SDTrimSP's manual (Mutzke et al., report IPP 2019-02).", "numerical_checks": "A sample of 89 pairs was searched again, about twice as widely. Atoms with open d shells are the hardest to search, and there is one such atom in 39 of those pairs, and two in 14. Of the sample's 1845 distances, the second search was over 0.05 eV lower at 5 (at worst by 0.08 eV, for Mg–La at 2.2 Å, or 4% of its energy of 2.11 eV), and the first at 4 (at worst by 0.12 eV, for Br–Zr at 2 Å, or 7.1% of its energy of -1.67 eV). At 24 test geometries of 12 pairs, a much finer grid, exact integrals on the same density, and dropping fewer nearly dependent functions each moved r²SCAN's repulsion by at most 0.004 eV, and at most 0.7%.", "lab_check": "This sort of pair hasn't been checked against measurements, which we have only for pairs of noble gases. Pairs of noble gases missed our check against 26 curves of 14 pairs, which were fitted to the scattering of fast beams between 1954 and 1974, and mostly come from one review (Leonas, Sov. Phys. Usp. 15, 266 (1973)). At the middles of those curves, from 0.4 to 78 eV, r²SCAN's closest approach is off by a mean 5.4% (the mark was 5%, the signed mean is +3.7% and the worst 13%), CCSD(T)'s by 5.4% and the ZBL formula's by 9.7%. In its changes between pairs, of a mean 0.61 Å, r²SCAN is off by 21% (the mark was a third), with the right sign in 219 of the 222 over 0.1 Å.", "doubts": ["Some of these results are doubtful; see the notes after them."], "free_atoms_in_r²SCAN": {"Ni": {"spin": 2, "highest_filled_level_eV": -4.99}, "Xe": {"spin": 0, "highest_filled_level_eV": -8.59}}, "energies_eV": [{"distance_Å": 0.3, "r²SCAN": 9212.6, "LDA": 9188.6, "PBE0": 9207.1, "ωB97M-V": 9212.6, "Hartree–Fock": 9225.3, "MP2": 9224.2, "CCSD(T)": 9223.3, "ZBL": 9472.0, "Kr–C": 9068.2, "Molière": 9573.8}, {"distance_Å": 0.35, "r²SCAN": 6191.0, "LDA": 6170.4, "PBE0": 6186.8, "ωB97M-V": 6191.9, "Hartree–Fock": 6204.4, "ZBL": 6360.4, "Kr–C": 6087.9, "Molière": 6716.8}, {"distance_Å": 0.4, "r²SCAN": 4348.5, "LDA": 4331.7, "PBE0": 4346.0, "ωB97M-V": 4350.3, "Hartree–Fock": 4362.3, "ZBL": 4419.6, "Kr–C": 4219.1, "Molière": 4861.1}, {"distance_Å": 0.45, "r²SCAN": 3090.7, "LDA": 3077.5, "PBE0": 3088.5, "ωB97M-V": 3092.3, "Hartree–Fock": 3101.0, "ZBL": 3156.4, "Kr–C": 2999.9, "Molière": 3596.9}, {"distance_Å": 0.5, "r²SCAN": 2202.4, "LDA": 2191.8, "PBE0": 2200.5, "ωB97M-V": 2204.0, "Hartree–Fock": 2209.8, "ZBL": 2305.1, "Kr–C": 2178.8, "Molière": 2705.2}, {"distance_Å": 0.6, "r²SCAN": 1196.2, "LDA": 1188.6, "PBE0": 1195.6, "ωB97M-V": 1198.1, "Hartree–Fock": 1203.8, "ZBL": 1295.2, "Kr–C": 1209.7, "Molière": 1583.9}, {"distance_Å": 0.7, "r²SCAN": 704.3, "LDA": 697.9, "PBE0": 704.3, "ωB97M-V": 706.3, "Hartree–Fock": 713.5, "ZBL": 767.0, "Kr–C": 708.0, "Molière": 957.3}, {"distance_Å": 0.8, "r²SCAN": 427.2, "LDA": 421.8, "PBE0": 427.3, "ωB97M-V": 429.0, "Hartree–Fock": 437.1, "ZBL": 472.2, "Kr–C": 430.8, "Molière": 591.3}, {"distance_Å": 0.9, "r²SCAN": 257.9, "LDA": 253.5, "PBE0": 258.3, "ωB97M-V": 259.6, "Hartree–Fock": 266.6, "MP2": 258.4, "CCSD(T)": 260.3, "ZBL": 299.7, "Kr–C": 269.8, "Molière": 371.3}, {"distance_Å": 1.0, "r²SCAN": 156.9, "LDA": 153.3, "PBE0": 157.3, "ωB97M-V": 158.3, "Hartree–Fock": 164.5, "MP2": 156.5, "CCSD(T)": 158.4, "ZBL": 195.1, "Kr–C": 172.6, "Molière": 236.0}, {"distance_Å": 1.1, "r²SCAN": 97.17, "LDA": 94.1, "PBE0": 97.61, "ωB97M-V": 98.45, "Hartree–Fock": 104.1, "MP2": 96.39, "CCSD(T)": 98.15, "ZBL": 129.8, "Kr–C": 112.3, "Molière": 151.6}, {"distance_Å": 1.2, "r²SCAN": 61.23, "LDA": 58.52, "PBE0": 61.63, "ωB97M-V": 62.32, "Hartree–Fock": 67.75, "MP2": 60.08, "CCSD(T)": 61.9, "ZBL": 87.99, "Kr–C": 73.96, "Molière": 98.17}, {"distance_Å": 1.3, "r²SCAN": 38.96, "LDA": 36.5, "PBE0": 39.33, "ωB97M-V": 39.89, "Hartree–Fock": 45.31, "MP2": 37.48, "CCSD(T)": 39.46, "ZBL": 60.72, "Kr–C": 49.2, "Molière": 64.02}, {"distance_Å": 1.4, "r²SCAN": 24.82, "LDA": 22.55, "PBE0": 25.18, "ωB97M-V": 25.63, "Hartree–Fock": 31.13, "MP2": 23.03, "CCSD(T)": 25.22, "ZBL": 42.58, "Kr–C": 32.98, "Molière": 42.0}, {"distance_Å": 1.5, "r²SCAN": 15.71, "LDA": 13.58, "PBE0": 16.06, "ωB97M-V": 16.41, "Hartree–Fock": 22.0, "MP2": 13.64, "CCSD(T)": 16.04, "ZBL": 30.3, "Kr–C": 22.26, "Molière": 27.69}, {"distance_Å": 1.6, "r²SCAN": 9.818, "LDA": 7.801, "PBE0": 10.15, "ωB97M-V": 10.43, "Hartree–Fock": 16.01, "MP2": 7.529, "CCSD(T)": 10.09, "ZBL": 21.85, "Kr–C": 15.1, "Molière": 18.34}, {"distance_Å": 1.8, "r²SCAN": 3.649, "LDA": 1.836, "PBE0": 3.955, "ωB97M-V": 4.101, "Hartree–Fock": 8.367, "MP2": 1.084, "CCSD(T)": 3.839, "ZBL": 11.77, "Kr–C": 7.035, "Molière": 8.137}, {"distance_Å": 2.0, "r²SCAN": 1.353, "LDA": -0.291, "PBE0": 1.626, "ωB97M-V": 1.672, "Hartree–Fock": 4.941, "MP2": -1.261, "CCSD(T)": 1.489, "ZBL": 6.597, "Kr–C": 3.323, "Molière": 3.655}, {"distance_Å": 2.2, "r²SCAN": 0.621, "LDA": -0.788, "PBE0": 0.727, "ωB97M-V": 0.869, "Hartree–Fock": 3.352, "MP2": 0.453, "CCSD(T)": 0.859, "ZBL": 3.813, "Kr–C": 1.586, "Molière": 1.659}, {"distance_Å": 2.4, "r²SCAN": 0.154, "LDA": -0.66, "PBE0": 0.229, "ωB97M-V": 0.337, "Hartree–Fock": 2.138, "MP2": 0.088, "CCSD(T)": 0.392, "ZBL": 2.258, "Kr–C": 0.763, "Molière": 0.759}, {"distance_Å": 2.6, "r²SCAN": 0.003, "LDA": -0.415, "PBE0": 0.054, "ωB97M-V": 0.136, "Hartree–Fock": 1.409, "MP2": -0.04, "CCSD(T)": 0.23, "ZBL": 1.361, "Kr–C": 0.37, "Molière": 0.35}, {"distance_Å": 2.8, "r²SCAN": -0.038, "LDA": -0.374, "PBE0": 0.0, "ωB97M-V": 0.062, "Hartree–Fock": 0.945, "MP2": -0.09, "CCSD(T)": 0.2, "ZBL": 0.832, "Kr–C": 0.18, "Molière": 0.162}], "closest_approach": {"about": "The turning point of a head-on collision with that energy in the centre-of-mass frame, by interpolating each method's energies.", "values": [{"energy_eV": 1, "distance_Å": {"r²SCAN": 2.079, "LDA": 1.853, "PBE0": 2.125, "ωB97M-V": 2.16, "Hartree–Fock": 2.771, "MP2": 1.804, "CCSD(T)": 2.147, "ZBL": 2.725, "Kr–C": 2.326, "Molière": 2.329}, "formulas'_errors_in_%_of_r²SCAN's_distance": {"ZBL": 31.1, "Kr–C": 11.9, "Molière": 12.0}, "of_the_methods_but_Hartree–Fock": {"spread_in_%_of_r²SCAN's_distance": 17.1, "against_ZBL": "all stop the atoms closer together"}}, {"energy_eV": 3, "distance_Å": {"r²SCAN": 1.839, "LDA": 1.742, "PBE0": 1.861, "ωB97M-V": 1.867, "Hartree–Fock": 2.251, "MP2": 1.718, "CCSD(T)": 1.849, "ZBL": 2.291, "Kr–C": 2.027, "Molière": 2.05}, "formulas'_errors_in_%_of_r²SCAN's_distance": {"ZBL": 24.6, "Kr–C": 10.3, "Molière": 11.5}, "of_the_methods_but_Hartree–Fock": {"spread_in_%_of_r²SCAN's_distance": 8.1, "against_ZBL": "all stop the atoms closer together"}}, {"energy_eV": 10, "distance_Å": {"r²SCAN": 1.596, "LDA": 1.557, "PBE0": 1.603, "ωB97M-V": 1.609, "Hartree–Fock": 1.742, "MP2": 1.555, "CCSD(T)": 1.602, "ZBL": 1.855, "Kr–C": 1.707, "Molière": 1.749}, "formulas'_errors_in_%_of_r²SCAN's_distance": {"ZBL": 16.2, "Kr–C": 7.0, "Molière": 9.6}, "of_the_methods_but_Hartree–Fock": {"spread_in_%_of_r²SCAN's_distance": 3.4, "against_ZBL": "all stop the atoms closer together"}}, {"energy_eV": 30, "distance_Å": {"r²SCAN": 1.358, "LDA": 1.341, "PBE0": 1.361, "ωB97M-V": 1.364, "Hartree–Fock": 1.41, "MP2": 1.346, "CCSD(T)": 1.361, "ZBL": 1.503, "Kr–C": 1.424, "Molière": 1.481}, "formulas'_errors_in_%_of_r²SCAN's_distance": {"ZBL": 10.7, "Kr–C": 4.9, "Molière": 9.0}, "of_the_methods_but_Hartree–Fock": {"spread_in_%_of_r²SCAN's_distance": 1.7, "against_ZBL": "all stop the atoms closer together"}}, {"energy_eV": 100, "distance_Å": {"r²SCAN": 1.094, "LDA": 1.087, "PBE0": 1.095, "ωB97M-V": 1.097, "Hartree–Fock": 1.109, "MP2": 1.092, "CCSD(T)": 1.096, "ZBL": 1.167, "Kr–C": 1.127, "Molière": 1.196}, "formulas'_errors_in_%_of_r²SCAN's_distance": {"ZBL": 6.6, "Kr–C": 3.1, "Molière": 9.3}, "of_the_methods_but_Hartree–Fock": {"spread_in_%_of_r²SCAN's_distance": 0.8, "against_ZBL": "all stop the atoms closer together"}}, {"energy_eV": 300, "distance_Å": {"r²SCAN": 0.87, "LDA": 0.867, "PBE0": 0.87, "ωB97M-V": 0.871, "Hartree–Fock": 0.876, "ZBL": 0.9, "Kr–C": 0.877, "Molière": 0.947}, "formulas'_errors_in_%_of_r²SCAN's_distance": {"ZBL": 3.4, "Kr–C": 0.8, "Molière": 8.8}, "of_the_methods_but_Hartree–Fock": {"spread_in_%_of_r²SCAN's_distance": 0.5, "against_ZBL": "all stop the atoms closer together"}}, {"energy_eV": 1000, "distance_Å": {"r²SCAN": 0.633, "LDA": 0.631, "PBE0": 0.633, "ωB97M-V": 0.633, "Hartree–Fock": 0.634, "ZBL": 0.648, "Kr–C": 0.635, "Molière": 0.691}, "formulas'_errors_in_%_of_r²SCAN's_distance": {"ZBL": 2.5, "Kr–C": 0.3, "Molière": 9.2}, "of_the_methods_but_Hartree–Fock": {"spread_in_%_of_r²SCAN's_distance": 0.3, "against_ZBL": "all stop the atoms closer together"}}, {"energy_eV": 3000, "distance_Å": {"r²SCAN": 0.4544, "LDA": 0.4537, "PBE0": 0.4543, "ωB97M-V": 0.4545, "Hartree–Fock": 0.4549, "ZBL": 0.4579, "Kr–C": 0.45, "Molière": 0.4816}, "formulas'_errors_in_%_of_r²SCAN's_distance": {"ZBL": 0.8, "Kr–C": -1.0, "Molière": 6.0}, "of_the_methods_but_Hartree–Fock": {"spread_in_%_of_r²SCAN's_distance": 0.2, "against_ZBL": "all stop the atoms closer together"}}]}, "momentum_transfer_cross_section": {"about": "The classical scattering integral of 1 − cos θ over the impact area, at that energy in the centre-of-mass frame, by our own quadrature. A calculated curve counts only where it's positive, so the pair's attraction is left out. The nuclear stopping is the energy that the moving atom loses to one at rest, integrated over the impact area, and so is that area times half its loss in a head-on collision. It's for the elements' mean masses, and leaves out electronic stopping.", "values": [{"energy_eV": 100, "area_Å²": {"r²SCAN": 4.3, "LDA": 4.25, "PBE0": 4.3, "ωB97M-V": 4.32, "MP2": 4.3, "CCSD(T)": 4.31, "ZBL": 4.98, "Kr–C": 4.61, "Molière": 5.11}, "formulas'_errors_in_%_of_r²SCAN's_area": {"ZBL": 15.8, "Kr–C": 7.3, "Molière": 19.0}, "nuclear_stopping": {"Ni on Xe": {"energy_in_the_laboratory_eV": 145, "eV_Å²": {"r²SCAN": 265.0, "ZBL": 308.0}}, "Xe on Ni": {"energy_in_the_laboratory_eV": 324, "eV_Å²": {"r²SCAN": 594.0, "ZBL": 688.0}}}}, {"energy_eV": 300, "area_Å²": {"r²SCAN": 2.78, "LDA": 2.76, "PBE0": 2.78, "ωB97M-V": 2.79, "ZBL": 3.03, "Kr–C": 2.87, "Molière": 3.31}, "formulas'_errors_in_%_of_r²SCAN's_area": {"ZBL": 9.1, "Kr–C": 3.4, "Molière": 19.0}, "nuclear_stopping": {"Ni on Xe": {"energy_in_the_laboratory_eV": 434, "eV_Å²": {"r²SCAN": 515.0, "ZBL": 562.0}}, "Xe on Ni": {"energy_in_the_laboratory_eV": 971, "eV_Å²": {"r²SCAN": 1150.0, "ZBL": 1260.0}}}}, {"energy_eV": 1000, "area_Å²": {"r²SCAN": 1.56, "LDA": 1.55, "PBE0": 1.56, "ωB97M-V": 1.56, "ZBL": 1.63, "Kr–C": 1.56, "Molière": 1.85}, "formulas'_errors_in_%_of_r²SCAN's_area": {"ZBL": 4.7, "Kr–C": 0.2, "Molière": 18.7}, "nuclear_stopping": {"Ni on Xe": {"energy_in_the_laboratory_eV": 1447, "eV_Å²": {"r²SCAN": 964.0, "ZBL": 1010.0}}, "Xe on Ni": {"energy_in_the_laboratory_eV": 3237, "eV_Å²": {"r²SCAN": 2160.0, "ZBL": 2260.0}}}}, {"energy_eV": 3000, "area_Å²": {"r²SCAN": 0.824, "LDA": 0.822, "PBE0": 0.823, "ωB97M-V": 0.824, "ZBL": 0.851, "Kr–C": 0.819, "Molière": 0.961}, "formulas'_errors_in_%_of_r²SCAN's_area": {"ZBL": 3.2, "Kr–C": -0.5, "Molière": 16.6}, "nuclear_stopping": {"Ni on Xe": {"energy_in_the_laboratory_eV": 4341, "eV_Å²": {"r²SCAN": 1530.0, "ZBL": 1580.0}}, "Xe on Ni": {"energy_in_the_laboratory_eV": 9711, "eV_Å²": {"r²SCAN": 3420.0, "ZBL": 3530.0}}}}]}, "electronic_states": {"about": "In r²SCAN. The screening is the energy as a share of the bare nuclei's repulsion. The spin is the excess of electrons with one spin over those with the other, or 2S. Where S² is well over S(S + 1), the determinant mixes several spin states, and its spin needn't be the true ground state's. Other methods' spins are given where their lowest configuration's differs. A dipole is positive if the second atom's end is. The next configuration's energy is over the lowest's, and is given only where one that was run lies within 1 eV. It has to differ in its numbers of σ, π, δ or φ electrons, or of doubly filled orbitals.", "values": [{"distance_Å": 0.3, "screening": 0.127, "electrons": "32 σ, 34 π, 12 δ, 4 φ", "spin": 2, "S²": 2.01, "highest_filled_level_eV": -3.38, "dipole_D": -0.85, "next_configuration_eV": 0.65, "starts_tried": 22}, {"distance_Å": 0.35, "screening": 0.0995, "electrons": "31 σ, 36 π, 12 δ, 3 φ", "spin": 2, "S²": 2.0, "highest_filled_level_eV": -4.58, "dipole_D": 0.44, "starts_tried": 22}, {"distance_Å": 0.4, "screening": 0.0799, "electrons": "32 σ, 36 π, 12 δ, 2 φ", "spin": 0, "S²": 1.0, "highest_filled_level_eV": -5.56, "dipole_D": -0.92, "spin_in_other_methods": {"LDA": 2, "PBE0": 2, "ωB97M-V": 2, "Hartree–Fock": 2}, "next_configuration_eV": 0.92, "starts_tried": 16}, {"distance_Å": 0.45, "screening": 0.0639, "electrons": "32 σ, 36 π, 13 δ, 1 φ", "spin": 2, "S²": 2.01, "highest_filled_level_eV": -2.23, "dipole_D": -0.18, "starts_tried": 24}, {"distance_Å": 0.5, "screening": 0.0506, "electrons": "33 σ, 36 π, 13 δ", "spin": 2, "S²": 2.01, "highest_filled_level_eV": -3.15, "dipole_D": -0.4, "next_configuration_eV": 0.32, "starts_tried": 21}, {"distance_Å": 0.6, "screening": 0.033, "electrons": "33 σ, 36 π, 13 δ", "spin": 2, "S²": 2.01, "highest_filled_level_eV": -2.02, "dipole_D": -0.91, "spin_in_other_methods": {"LDA": 0, "ωB97M-V": 0}, "next_configuration_eV": 0.15, "starts_tried": 17}, {"distance_Å": 0.7, "screening": 0.0226, "electrons": "34 σ, 36 π, 12 δ", "spin": 0, "S²": 0.23, "highest_filled_level_eV": -1.67, "dipole_D": -2.61, "next_configuration_eV": 0.65, "starts_tried": 13}, {"distance_Å": 0.8, "screening": 0.0157, "electrons": "34 σ, 36 π, 12 δ", "spin": 0, "S²": 0.0, "highest_filled_level_eV": -3.55, "dipole_D": 0.14, "starts_tried": 6}, {"distance_Å": 0.9, "screening": 0.0107, "electrons": "34 σ, 36 π, 12 δ", "spin": 0, "S²": 0.0, "highest_filled_level_eV": -4.97, "dipole_D": 1.54, "starts_tried": 5}, {"distance_Å": 1.0, "screening": 0.0072, "electrons": "34 σ, 36 π, 12 δ", "spin": 0, "S²": 0.0, "highest_filled_level_eV": -5.17, "dipole_D": 1.13, "starts_tried": 5}, {"distance_Å": 1.1, "screening": 0.00491, "electrons": "34 σ, 36 π, 12 δ", "spin": 0, "S²": 0.0, "highest_filled_level_eV": -5.68, "dipole_D": 0.09, "starts_tried": 5}, {"distance_Å": 1.2, "screening": 0.00337, "electrons": "34 σ, 36 π, 12 δ", "spin": 0, "S²": 0.0, "highest_filled_level_eV": -6.51, "dipole_D": -0.81, "starts_tried": 5}, {"distance_Å": 1.3, "screening": 0.00233, "electrons": "34 σ, 36 π, 12 δ", "spin": 0, "S²": 0.0, "highest_filled_level_eV": -6.18, "dipole_D": -1.26, "starts_tried": 5}, {"distance_Å": 1.4, "screening": 0.0016, "electrons": "34 σ, 36 π, 12 δ", "spin": 0, "S²": 0.0, "highest_filled_level_eV": -5.69, "dipole_D": -1.42, "starts_tried": 5}, {"distance_Å": 1.5, "screening": 0.00108, "electrons": "34 σ, 36 π, 12 δ", "spin": 0, "S²": 0.0, "highest_filled_level_eV": -5.3, "dipole_D": -1.4, "starts_tried": 10}, {"distance_Å": 1.6, "screening": 0.000722, "electrons": "34 σ, 36 π, 12 δ", "spin": 0, "S²": 0.0, "highest_filled_level_eV": -4.74, "dipole_D": -1.28, "spin_in_other_methods": {"Hartree–Fock": 2}, "starts_tried": 10}, {"distance_Å": 1.8, "screening": 0.000302, "electrons": "34 σ, 36 π, 12 δ", "spin": 0, "S²": 0.0, "highest_filled_level_eV": -3.85, "dipole_D": -0.81, "spin_in_other_methods": {"Hartree–Fock": 2}, "starts_tried": 12}, {"distance_Å": 2.0, "screening": 0.000124, "electrons": "34 σ, 36 π, 12 δ", "spin": 0, "S²": 0.0, "highest_filled_level_eV": -3.29, "dipole_D": -0.2, "spin_in_other_methods": {"Hartree–Fock": 2}, "next_configuration_eV": 0.54, "starts_tried": 14}, {"distance_Å": 2.2, "screening": 6.28e-05, "electrons": "35 σ, 36 π, 11 δ", "spin": 2, "S²": 2.01, "highest_filled_level_eV": -3.95, "dipole_D": 2.95, "spin_in_other_methods": {"LDA": 0}, "next_configuration_eV": 0.09, "starts_tried": 16}, {"distance_Å": 2.4, "screening": 1.7e-05, "electrons": "35 σ, 36 π, 11 δ", "spin": 2, "S²": 2.01, "highest_filled_level_eV": -4.17, "dipole_D": 2.79, "spin_in_other_methods": {"LDA": 0}, "next_configuration_eV": 0.19, "starts_tried": 18}, {"distance_Å": 2.6, "screening": 4.08e-07, "electrons": "35 σ, 36 π, 11 δ", "spin": 2, "S²": 2.01, "highest_filled_level_eV": -4.09, "dipole_D": 2.54, "next_configuration_eV": 0.16, "starts_tried": 19}, {"distance_Å": 2.8, "screening": -4.88e-06, "electrons": "35 σ, 36 π, 11 δ", "spin": 2, "S²": 2.01, "highest_filled_level_eV": -4.16, "dipole_D": 2.21, "next_configuration_eV": 0.14, "starts_tried": 19}]}, "convergence_with_the_basis": [{"distance_Å": 0.45, "r²SCAN_eV": {"double_zeta": 3144.8, "triple_zeta": 3090.7, "quadruple_zeta": 3079.2}, "triple_over_quadruple_in_%": 0.4}, {"distance_Å": 0.9, "r²SCAN_eV": {"double_zeta": 262.0, "triple_zeta": 257.9, "quadruple_zeta": 257.4}, "triple_over_quadruple_in_%": 0.2}, {"distance_Å": 1.4, "r²SCAN_eV": {"double_zeta": 25.43, "triple_zeta": 24.82, "quadruple_zeta": 24.69}, "triple_over_quadruple_in_%": 0.6}, {"distance_Å": 1.8, "r²SCAN_eV": {"double_zeta": 3.808, "triple_zeta": 3.649, "quadruple_zeta": 3.606}, "triple_over_quadruple_in_%": 1.2}], "against_VASP": {"about": "How close VASP's PAW files can come. These are other runs than those above: r²SCAN without spin and with Fermi smearing of 0.3 eV, for the pair and its atoms, so that both codes treat spin and occupations alike. The values are free energies. VASP had its PBE-made files, a cubic box of 11 Å and the stated cutoff. Its error is against PySCF with all electrons, and includes those of its frozen cores, its overlapping spheres, its cutoff and its box, and that of PySCF's basis. The box's reached 3.5% in tests with Cs, at 3 eV. VASP's error is given as a percentage only where the all-electron repulsion is over 3 eV. A null is a run that didn't converge or finish, as VASP's may not where its spheres overlap far.", "values": [{"distance_Å": 1.0, "all_electrons_eV": 156.6, "VASP_eV": {"Ni and Xe at 400 eV": 220.0, "Ni_pv and Xe at 400 eV": 286.8, "Ni_sv_GW and Xe_sv_GW at 900 eV": 175.6}, "error_in_%": {"Ni and Xe at 400 eV": 40.5, "Ni_pv and Xe at 400 eV": 83.2, "Ni_sv_GW and Xe_sv_GW at 900 eV": 12.2}}, {"distance_Å": 1.1, "all_electrons_eV": 96.88, "VASP_eV": {"Ni and Xe at 400 eV": 144.2, "Ni_pv and Xe at 400 eV": 177.8, "Ni_sv_GW and Xe_sv_GW at 900 eV": 105.8}, "error_in_%": {"Ni and Xe at 400 eV": 48.9, "Ni_pv and Xe at 400 eV": 83.5, "Ni_sv_GW and Xe_sv_GW at 900 eV": 9.2}}, {"distance_Å": 1.2, "all_electrons_eV": 60.94, "VASP_eV": {"Ni and Xe at 400 eV": 92.22, "Ni_pv and Xe at 400 eV": 107.8, "Ni_sv_GW and Xe_sv_GW at 900 eV": 66.09}, "error_in_%": {"Ni and Xe at 400 eV": 51.3, "Ni_pv and Xe at 400 eV": 76.8, "Ni_sv_GW and Xe_sv_GW at 900 eV": 8.5}}, {"distance_Å": 1.3, "all_electrons_eV": 38.67, "VASP_eV": {"Ni and Xe at 400 eV": 57.62, "Ni_pv and Xe at 400 eV": 64.05, "Ni_sv_GW and Xe_sv_GW at 900 eV": 41.47}, "error_in_%": {"Ni and Xe at 400 eV": 49.0, "Ni_pv and Xe at 400 eV": 65.6, "Ni_sv_GW and Xe_sv_GW at 900 eV": 7.2}}, {"distance_Å": 1.4, "all_electrons_eV": 24.53, "VASP_eV": {"Ni and Xe at 400 eV": 35.36, "Ni_pv and Xe at 400 eV": 37.63, "Ni_sv_GW and Xe_sv_GW at 900 eV": 25.74}, "error_in_%": {"Ni and Xe at 400 eV": 44.1, "Ni_pv and Xe at 400 eV": 53.4, "Ni_sv_GW and Xe_sv_GW at 900 eV": 4.9}}, {"distance_Å": 1.5, "all_electrons_eV": 15.42, "VASP_eV": {"Ni and Xe at 400 eV": 21.47, "Ni_pv and Xe at 400 eV": 22.09, "Ni_sv_GW and Xe_sv_GW at 900 eV": 15.83}, "error_in_%": {"Ni and Xe at 400 eV": 39.3, "Ni_pv and Xe at 400 eV": 43.3, "Ni_sv_GW and Xe_sv_GW at 900 eV": 2.7}}, {"distance_Å": 1.6, "all_electrons_eV": 9.511, "VASP_eV": {"Ni and Xe at 400 eV": 12.95, "Ni_pv and Xe at 400 eV": 13.06, "Ni_sv_GW and Xe_sv_GW at 900 eV": 9.624}, "error_in_%": {"Ni and Xe at 400 eV": 36.2, "Ni_pv and Xe at 400 eV": 37.3, "Ni_sv_GW and Xe_sv_GW at 900 eV": 1.2}}, {"distance_Å": 1.8, "all_electrons_eV": 3.285, "VASP_eV": {"Ni and Xe at 400 eV": 4.548, "Ni_pv and Xe at 400 eV": 4.506, "Ni_sv_GW and Xe_sv_GW at 900 eV": 3.277}, "error_in_%": {"Ni and Xe at 400 eV": 38.4, "Ni_pv and Xe at 400 eV": 37.2, "Ni_sv_GW and Xe_sv_GW at 900 eV": -0.2}}, {"distance_Å": 2.0, "all_electrons_eV": 0.871, "VASP_eV": {"Ni and Xe at 400 eV": 1.385, "Ni_pv and Xe at 400 eV": 1.358, "Ni_sv_GW and Xe_sv_GW at 900 eV": 0.852}}, {"distance_Å": 2.2, "all_electrons_eV": 0.059, "VASP_eV": {"Ni and Xe at 400 eV": 0.278, "Ni_pv and Xe at 400 eV": 0.266, "Ni_sv_GW and Xe_sv_GW at 900 eV": 0.043}}]}, "notes_on_the_results": {"doubts": ["The free Ni atom was run several times, for different pairs, and ended in determinants within 0.001 eV of each other, which differ in how its open shell is filled. Their highest filled levels run from -5.02 to -4.99 eV, so that level is unsure by 0.6%.", "At 2.8 Å a coupled-cluster amplitude is over 0.25, so one determinant describes the pair poorly, and MP2 and CCSD(T) are less sure there.", "At 1.5, 1.6, 1.8, 2 Å MP2 is over 1.5 eV and over 10% from CCSD(T), so its second order isn't enough there."]}, "run_times": ["a free atom's levels in PySCF, in r²SCAN and then Hartree–Fock, to choose its frozen core, 2 runs (1 atoms): 4 to 14 s each on 16 vCPUs (AMD EPYC).", "all-electron runs of a free atom in PySCF: a search of its configurations in r²SCAN, and then LDA, PBE0, ωB97M-V, Hartree–Fock, MP2 and CCSD(T), 2 runs (1 atoms): 33 to 200 s each on 16 vCPUs (AMD EPYC).", "all-electron runs of the pair at each distance in PySCF: a search of its configurations in r²SCAN, and then LDA, PBE0, ωB97M-V, Hartree–Fock, MP2 and CCSD(T) (2 atoms): 4,718 s on 32 vCPUs (Intel Xeon).", "a search of the pair's configurations, in all-electron Hartree–Fock in PySCF (2 atoms): 3,326 s on 16 vCPUs (AMD EPYC).", "all-electron runs of a free atom in PySCF, from each high-spin filling of its s and d orbitals: r²SCAN, LDA, PBE0, ωB97M-V, Hartree–Fock, MP2 and CCSD(T) (1 atoms): 191 s on 16 vCPUs (AMD EPYC).", "a wider search of the pair's configurations, in all-electron r²SCAN in PySCF (2 atoms): 1,225 s on 32 vCPUs (Intel Xeon).", "all-electron r²SCAN single points without spin in PySCF, of the pair and its atoms (2 atoms): 209 s on 16 vCPUs (AMD EPYC)."]}